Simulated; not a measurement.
{"formula": "WTe2", "space_group": "P6_3/mmc", "property": "point defect", "of": {"defect": "Te vacancy"}, "method": {"name": "DD-RSH-CAM supercell at one k-point, with the atoms held where r²SCAN+rVV10 left them after a search in PBEsol, and corrected for its size", "program": "VASP 6.6.1, with our DFT code for the band gap and the permittivities, our DFT code for the step to the valence-band top, and pydefect 0.10.1 for the correction", "known_error": "Seven anion vacancies' levels were 0.2 eV from measured ones on average. Any check of this hybrid's levels against measurement, here or in the notes, used r²SCAN's step from the supercell's highest filled level to the valence-band top. None was repeated with the hybrid's own step, which is used here. That step is calculated in our DFT code, and is taken to be the same in VASP."}, "notes": ["Charges from +2 to −2 were calculated, in a supercell of 54 atoms whose images lie 10.6 Å apart. There, at one mean-value k-point, away from Γ, VASP relaxed ten defect structures with PBEsol, and then, with r²SCAN+rVV10, the best at each charge that the defect held. A relaxation stops, often at its first step in the second functional, once it is predicted to gain under 4 meV more in the first or 8 meV in the second, and that gain is counted. One that runs out of steps may have up to 50 meV left. The size correction (after Kumagai and Oba) uses a static permittivity of 8.3 to 18.5 by axis.", "The remaining notes are on the crystal's structure and ground state.", "A real form can lie above another if it is made at high pressure or temperature. DFT can also misrank two forms, as r²SCAN puts rutile above anatase, and hcp Co above bcc.", "Without spin–orbit coupling, a narrow gap in r²SCAN+rVV10 of a compound of Sb, Te, Hg or Tl can be too wide as well as too narrow.", "With spin–orbit coupling a gap in r²SCAN+rVV10 is usually too narrow, so it needn't be nearer the real one than the gap without."], "caution": "The crystal's structure or ground state is in some doubt; see the notes after the results.", "structure": {"cell": {"a": 3.539, "c": 14.212}, "sites": [["W", "2c", "1/3", "2/3", 0.25], ["Te", "4f", "1/3", "2/3", 0.6234]], "relaxed_in": "r²SCAN+rVV10", "starting_structure": "a calculated one from the Materials Project"}, "values": {"host_band_gap_eV": 1.2, "stable_charges": [0, -1], "transition_levels": [{"charges": "0/-1", "above_valence_band_eV": 0.97, "below_conduction_band_eV": 0.23}]}, "ground_state": {"method": "r²SCAN+rVV10", "program": "our DFT code", "energy_above_hull_meV_per_atom": 30, "magnetic_order": "none"}, "notes_on_the_results": {"notes": ["VASP then ran DD-RSH-CAM on three of the defect's structures and on the perfect cell, with the atoms held. Those are the states that were stable in r²SCAN or might become so, and the hybrid hasn't tested any other charge. The valence-band top is the perfect cell's highest level, moved by DD-RSH-CAM's own step from its k-point to the true top, and the gap of 1.2 eV is DD-RSH-CAM's by our DFT code. These values leave out spin–orbit coupling, which narrows the ground state's gap by 0.19 eV. The step from the perfect cell's highest filled level to the valence-band top is 0.22 eV, by two DD-RSH-CAM runs in our DFT code on r²SCAN+rVV10's structures: the perfect supercell at its one k-point, and the crystal's own cell on a k-mesh. Having only one k-point shifts that level, usually downwards through the exact exchange, and counting the step from it cancels that error. DD-RSH-CAM's share of exact exchange falls from 100% at short range to 7% at long range, which is the inverse of the crystal's electronic permittivity, and is half way between at 0.4 Å. Where a band edge is made of d levels whose shell isn't full, DD-RSH-CAM's gap can be far too wide: by 1 to 3 eV in the monoxides from MnO to NiO (Liu et al., 2020, J. Phys.: Condens. Matter 32, 015502). In our tests it is 0.7 eV too wide in TiO₂, whose shell is empty, and in LiCoO₂, whose cobalt has no moment, it is 6.5 eV where HSE06 gives 4.2.", "As the Fermi level rises through the gap, the defect's charge goes from 0 to −1. (0/−1) lies 0.97 eV above the valence-band top and 0.23 eV below the conduction-band bottom. No positive state was found to be stable in the gap.", "Counting from the valence-band top, the study from r²SCAN+rVV10's energies, in HSE06's gap of 1.2 eV, has (0/−1) at 1.05 eV. That puts (0/−1) 0.19 eV below HSE06's conduction-band bottom.", "At a charge of 0, its 3 nearest W (at first 2.72 Å away) move about 0.15 Å inwards. At a charge of −1, with one unpaired electron and 56% of the atoms' spin on one W, its 3 nearest W (at first 2.72 Å away) move about 0.15 Å inwards.", "The remaining notes are on the crystal's structure and ground state.", "The crystal lies 30 meV per atom above another structure of this formula, one from the Materials Project in space group Pmn2_1."]}, "run_times": {"this_property": ["Our DFT code, r²SCAN DFPT permittivity and Born charges with their ground state (6 atoms, 243 k-points, further k-points of its own for the field's response): 17 s on 16 vCPUs (AMD EPYC).", "Our DFT code, RPA@r²SCAN dielectric matrix at one q-point with its ground state (6 atoms, 9 k-points, 643 empty bands, 150 eV screening cutoff): 9 s on 16 vCPUs (AMD EPYC).", "Our DFT code, DD-RSH-CAM single point (6 atoms, 128 k-points): 32 s on 16 vCPUs (AMD EPYC).", "Our DFT code, DD-RSH-CAM's screened stand-in single point with band energies (6 atoms, 128 k-points, bands at 2 k-points): 47 s on 16 vCPUs (AMD EPYC).", "Our DFT code, r²SCAN single point, 2 runs (6 atoms): 4 s (98 k-points) and 4 s (363 k-points) on 4 vCPUs (AMD EPYC 9R45).", "Our DFT code, r²SCAN single point with band energies, 4 runs (6 atoms): from 4 s (98 k-points, bands at 24 k-points) to 9 s (128 k-points, bands at 4 k-points) on 4 vCPUs, summing to 25 s.", "Our DFT code, HSE06 single point with band energies (6 atoms, 128 k-points, bands at 2 k-points): 77 s on 16 vCPUs (Intel Xeon).", "Our DFT code, r²SCAN DFPT Γ-point phonons, permittivity and Born charges with their ground state (6 atoms, 243 k-points, further k-points of its own for the field's response): 71 s on 4 vCPUs (AMD EPYC 9R45).", "pydefect, finite-size charge corrections, 12 runs: 2 to 3 s each on 4 vCPUs, summing to 32 s.", "Our DFT code, DD-RSH-CAM single point of the perfect supercell for the step to the valence-band top (54 atoms, 1 k-point): 19 s on 16 vCPUs (Intel Xeon).", "Our DFT code, DD-RSH-CAM single point with band edges for the step to the valence-band top (6 atoms, 128 k-points): 9 s on 16 vCPUs (Intel Xeon).", "Its runs, timed or not, include those on the perfect crystal, and the semilocal search for the defect's structures."]}}